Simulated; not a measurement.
{"formula": "C8H24F6N7NiP", "space_group": "P-1", "property": "relaxed structure and formation energy", "method": {"name": "r²SCAN+rVV10", "program": "dft", "known_error": "On molecular and organic crystals with hydrogen in our tests, none with a Hubbard U, it put 14 formation energies 0.1 eV per atom below their measured enthalpies, and made volumes 5% too small, on average. Its competing phases and elements may have used one too. Put on one zero, their energies agreed within 0.13 meV per atom in nine of ten, but about one magnetic run in fifty ended in another state."}, "notes": ["The hull is built from a list of measured and predicted phases of these elements, in the same method. Most of those were relaxed by a learned potential and then loosely by DFT, which in a few left the potential's cell as it was.", "In our tests the cohesive energies of 22 transition metals missed by 0.4 eV per atom on average, and a compound carries its elements' errors in proportion.", "The formation energy leaves out zero-point energy, which matters with so much hydrogen, and in our tests those of compounds rich in N–H bonds lay 0.06 to 0.19 eV per atom below their measured enthalpies.", "An organic compound can lie far above the hull and still keep, since its bonds change only over high barriers.", "The groups are judged by their atoms' distances, and leave out bonds to metals.", "A label such as C1 counts that element's sites, in the structure's order.", "Our list of phases has no other structure of this formula, so none was compared.", "r²SCAN makes azides too stable beside N₂. In our tests without dispersion, 11 metal azides all came out below their measured formation enthalpies (Gray and Waddington, 1956, Proc. R. Soc. Lond. A 235, 106), by 0.5 to 1.1 eV for each N₃ group. So an azide can seem stable though the real one would release energy by giving off N₂.", "Its gap is called direct or indirect in the zone of the magnetic cell, which is twice as large as the crystal's primitive cell and folds its bands.", "Without a U, the gap in r²SCAN+rVV10 of a compound with moments on an open d shell can be several times too narrow.", "r²SCAN+rVV10 can choose the wrong magnetic order, or give one to a crystal that really has none."], "structure": {"cell": {"a": 6.262, "b": 8.582, "c": 8.578, "alpha": 115.95, "beta": 91.28, "gamma": 109.91}, "sites": [["Ni", "1a", 0, 0, 0], ["C", "2i", 0.1098, 0.3744, 0.3381], ["C", "2i", 0.1371, 0.3829, 0.0626], ["C", "2i", 0.1651, 0.2784, 0.8741], ["C", "2i", 0.4436, 0.3586, 0.2165], ["P", "1f", 0.5, 0, 0.5], ["N", "1d", 0.5, 0, 0], ["N", "2i", 0.0232, 0.0757, 0.8008], ["N", "2i", 0.1915, 0.302, 0.1715], ["N", "2i", 0.298, 0.9407, 0.9579], ["H", "2i", 0.0437, 0.6334, 0.9379], ["H", "2i", 0.0781, 0.6734, 0.6908], ["H", "2i", 0.1405, 0.9521, 0.2517], ["H", "2i", 0.0892, 0.0005, 0.7012], ["H", "2i", 0.1156, 0.3357, 0.7941], ["H", "2i", 0.158, 0.3207, 0.4216], ["H", "2i", 0.1897, 0.5286, 0.4093], ["H", "2i", 0.2461, 0.534, 0.1226], ["H", "2i", 0.3449, 0.2953, 0.8692], ["H", "2i", 0.479, 0.2871, 0.2862], ["H", "2i", 0.5278, 0.5111, 0.3021], ["H", "2i", 0.4842, 0.6803, 0.9026], ["F", "2i", 0.2426, 0.8658, 0.4958], ["F", "2i", 0.4024, 0.1557, 0.5103], ["F", "2i", 0.4426, 0.9017, 0.2861]], "relaxed_in": "r²SCAN+rVV10", "before_relaxation": {"source": "a measured one from the Crystallography Open Database", "space_group": "P-1", "cell": {"a": 6.385, "b": 8.841, "c": 9.102, "alpha": 116.77, "beta": 91.86, "gamma": 109.07}, "sites": [["Ni", "1a", 0, 0, 0], ["C", "2i", 0.0941, 0.3672, 0.3251], ["C", "2i", 0.1338, 0.3758, 0.067], ["C", "2i", 0.1706, 0.2799, 0.8935], ["C", "2i", 0.4293, 0.3602, 0.2307], ["P", "1f", 0.5, 0, 0.5], ["N", "1d", 0.5, 0, 0], ["N", "2i", 0.041, 0.0703, 0.8095], ["N", "2i", 0.1802, 0.2952, 0.1669], ["N", "2i", 0.3034, 0.9494, 0.9803], ["H", "2i", 0.0219, 0.6326, 0.9388], ["H", "2i", 0.0664, 0.6654, 0.7028], ["H", "2i", 0.0952, 0.9627, 0.2519], ["H", "2i", 0.1198, 0.012, 0.7406], ["H", "2i", 0.1203, 0.3254, 0.8257], ["H", "2i", 0.1242, 0.315, 0.3918], ["H", "2i", 0.1691, 0.4983, 0.3879], ["H", "2i", 0.2325, 0.5045, 0.121], ["H", "2i", 0.3314, 0.307, 0.8981], ["H", "2i", 0.4539, 0.3049, 0.2959], ["H", "2i", 0.4913, 0.4911, 0.3], ["H", "2i", 0.4975, 0.6738, 0.8629], ["F", "2i", 0.2665, 0.8712, 0.4997], ["F", "2i", 0.3755, 0.1406, 0.514], ["F", "2i", 0.4268, 0.8844, 0.3014]]}}, "values": {"formation_energy_eV_per_atom": -0.584, "energy_above_hull_meV_per_atom": 182, "cohesive_energy_eV_per_atom": 4.1, "band_gap_eV": 2.6, "gap_is_direct": false, "least_direct_gap_eV": 2.61, "density_g_per_cm3": 1.84, "volume_Å3_per_atom": 8.12, "magnetic_order": "antiferromagnetic", "kind_of_order_is_decided_in_this_method": true, "net_moment_μB_per_formula_unit": 0.0, "covalent_groups_of_non_metals_per_formula_unit": {"C4H12N2": 2, "PF6": 1, "N3": 1}, "dimensions_of_bonding": 1, "is_polar": false, "nearest_neighbours_Å": {"N–H": 1.01, "C–H": 1.09, "N–N": 1.17, "C–N": 1.47, "P–F": 1.62, "Ni–N": 2.07}, "neighbours": {"Ni": "6 N (2 at 2.07, 2 at 2.10 and 2 at 2.19 Å) [NiN₆ octahedron, angles 84 to 96°]", "C1 and C4": "3 H at 1.09 to 1.10 Å and 1 N at 1.47 Å", "C2 and C3": "2 H at 1.09 to 1.10 Å (107 to 108° apart), 1 N at 1.47 to 1.48 Å and 1 C at 1.52 Å (N–C–C 109 to 111°)", "P": "6 F at 1.62 Å", "N1": "2 N at 1.17 Å (180° apart)", "N2": "2 H at 1.01 and 1.02 Å (107° apart), 1 C at 1.47 Å and 1 Ni at 2.07 Å (C–N–Ni 110°)", "N3": "3 C (2 at 1.47 and 1 at 1.48 Å) and 1 Ni at 2.19 Å", "N4": "1 N at 1.17 Å and 1 Ni at 2.10 Å (N–N–Ni 146°)", "H1, H2, H5, H6, H7, H8, H9, H10, H11 and H12": "1 C at 1.09 to 1.10 Å", "H3 and H4": "1 N at 1.01 to 1.02 Å, facing 1 F at 2.10 to 2.12 Å (N–H···F 158 to 175°)", "F1, F2 and F3": "1 P at 1.62 Å"}, "lowest_mixture_of_other_formulas": [{"formula": "NH4F", "space_group": "R3c", "share_of_atoms": 0.743, "formation_energy_eV_per_atom": -0.956, "structure_is_from": "the Materials Project"}, {"formula": "C", "share_of_atoms": 0.17}, {"formula": "PN2H", "space_group": "P2_12_12_1", "share_of_atoms": 0.048, "formation_energy_eV_per_atom": -0.521, "structure_is_from": "the Materials Project"}, {"formula": "Ni12P5", "space_group": "I4/m", "share_of_atoms": 0.029, "formation_energy_eV_per_atom": -0.498, "structure_is_from": "the Materials Project"}, {"formula": "PNH3F5", "space_group": "P2_1/c", "share_of_atoms": 0.005, "formation_energy_eV_per_atom": -1.989, "structure_is_from": "the Materials Project"}, {"formula": "NH4NiF3", "space_group": "I4/mcm", "share_of_atoms": 0.004, "formation_energy_eV_per_atom": -1.419, "structure_is_from": "our own calculations"}], "energy_above_that_mixture_meV_per_atom": 182}, "measured": ["Measured at an unlisted temperature: a = 6.385 Å, b = 8.841 Å, c = 9.102 Å, α = 116.77°, β = 91.86° and γ = 109.07° (New J. Chem., 2002; COD 7050964). The relaxed volume is 9.9% smaller. In the measured cell, the relaxed fractional coordinates put every atom but H within 0.26 Å of its measured place, and every H within 0.36 Å. A measured place of H is often rough, above all where it was found with X-rays, which hardly see H and put it too near the atom that it is bonded to.", "Measured: volume 9.01 Å³/atom (293 K, diffraction)."], "notes_on_the_results": {"notes": ["DFT reaches this structure both by itself and after a learned potential has taken the relaxation's first steps. No distortion of lower symmetry was looked for, except any that an order of spins or orbitals brings, so the crystal may be unstable against one.", "Its volume ends 10% smaller than in the measured structure from which it began. The calculation leaves out thermal and zero-point expansion.", "The strongest bonds, judged by their lengths, form chains and separate PF₆ groups, and the shortest contact between those is H–F at 2.10 Å. Between atoms other than H it is N–F at 2.92 Å.", "The formation energy is relative to ferromagnetic fcc Ni, graphite, black P (measured enthalpies usually start from red P or else from white P, which lies higher), N₂ molecules, H₂ molecules and F₂ molecules.", "The NH₄F in the mixture lies 5 meV per atom below a measured form, which is in space group P6_3mc (COD 2107259)."]}, "run_times": {"relaxation_and_ground_state": ["The learned potential PET-OMat, first guess at the structure, which DFT may not use (47 atoms): 24 s on 4 vCPUs (AMD EPYC).", "r²SCAN+rVV10 single point, 14 runs: from 7 s (47 atoms, 24 k-points, light settings) to 31 s (94 atoms, 12 k-points, spin-polarised, light settings) on 16 vCPUs, summing to 3.3 min.", "r²SCAN+rVV10 relaxation, 7 runs (spin-polarised): from 14 s (47 atoms, 36 k-points, 2 steps) to 86 s (94 atoms, 60 k-points, 6 steps) on 16 vCPUs (AMD EPYC), summing to 4.4 min.", "r²SCAN+rVV10 single point with band energies, 2 runs (94 atoms, 60 k-points, spin-polarised): 81 s (bands at 38 k-points) and 1.9 min (bands at 65 k-points) on 16 vCPUs (AMD EPYC).", "Together these used 2.9 vCPU-hours."]}}